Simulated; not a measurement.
{"formula": "Na2Zn(SO4)2·4H2O", "space_group": "P2_1/c", "property": "band gap", "method": {"name": "HSE06, without phonons or spin–orbit coupling, but for the values that name the coupling", "program": "dft"}, "notes": ["Coordinates of k are in the reciprocal axes of the conventional cell."], "values": {"band_gap_eV": 6.92, "gap_type": "indirect", "valence_top_at": "zone-boundary point k = (0.5, 0.5, −0.5)", "conduction_bottom_at": "Γ", "least_direct_gap_eV": 7.02, "least_direct_gap_at": "Γ", "band_gap_with_spin_orbit_eV": 6.92}, "structure": {"cell": {"a": 5.468, "b": 8.221, "c": 11.028, "beta": 99.56}, "sites": [["Na", "4e", 0.1214, 0.0728, 0.3639], ["Zn", "2a", 0, 0, 0], ["H", "4e", 0.2205, 0.6375, 0.3421], ["H", "4e", 0.2372, 0.7231, 0.0125], ["H", "4e", 0.233, 0.0531, 0.8189], ["H", "4e", 0.3253, 0.6969, 0.6378], ["S", "4e", 0.3791, 0.213, 0.6369], ["O", "4e", 0.1226, 0.5364, 0.3349], ["O", "4e", 0.1755, 0.7155, 0.5773], ["O", "4e", 0.2145, 0.0839, 0.5795], ["O", "4e", 0.3224, 0.1297, 0.0729], ["O", "4e", 0.3569, 0.2291, 0.7695], ["O", "4e", 0.3563, 0.673, 0.8692]], "relaxed_in": "r²SCAN", "starting_structure": "a measured one from the Crystallography Open Database"}, "ground_state": {"method": "r²SCAN", "program": "dft", "energy_above_hull_meV_per_atom": 0, "band_gap_eV": 5.63, "magnetic_order": "none"}, "notes_on_the_results": {"notes": ["Spin–orbit coupling doesn't change the gap in r²SCAN on this structure, and so is taken not to change HSE06's."], "on_the_method": {"known_error": "In our tests on 19 crystals other than halides to which it gave over 6 eV, HSE06 missed the measured gap, mostly an edge of absorption, by 0.65 eV on average, and was usually too narrow."}}, "run_times": {"this_property": ["HSE06 single point with band energies (50 atoms, 18 k-points, bands at 6 k-points): 48 s on 16 vCPUs (AMD EPYC).", "r²SCAN+SOC single point with band energies (50 atoms, 24 k-points, with a search for the band edges over many further k-points): 30 s on 16 vCPUs (AMD EPYC).", "Together these used 21 vCPU-minutes.", "Of these, the runs added for a study of the band edges with spin–orbit coupling (methods run: r²SCAN+SOC) used 8.0 vCPU-minutes.", "A calculation may also rest on runs that weren't added for it."]}}